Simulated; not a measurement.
{"formula": "CsRb2TcBr8", "space_group": "P2/m", "property": "electric field gradients and quadrupole couplings", "method": {"name": "r²SCAN+rVV10", "program": "dft", "known_error": "In our tests on 74 crystals, none a known magnet or with a U, 83 quadrupole couplings lay typically 10% from the measured ones, but small ones can be far off, and in four salts with nearly degenerate d orbitals Fe's Mössbauer splittings were mostly 1.6 to 3 times too large."}, "notes": ["The gradients are for atoms at rest. Vzz is the tensor's principal value of largest size. A coupling is the size of eQVzz/h, for the isotope's tabulated quadrupole moment Q (Stone, IAEA, INDC(NDS)-0833, 2021). A site's number counts its element's sites in the structure's order.", "The gradients are those of the magnetic state, whose order, uneven filling of the orbitals or slight distortion can give a site a gradient or an asymmetry that the structure's symmetry forbids. Where it makes a site's atoms differ, the largest is given. An NQR line leaves out the hyperfine field of that order, which would split it.", "The remaining notes are on the crystal's structure and ground state.", "Without a U, r²SCAN+rVV10 can turn an insulating oxide or halide with moments into a metal.", "r²SCAN+rVV10 can give a metal moments that are too large, or that the real one lacks, and can choose the wrong order."], "caution": "Some of these results are doubtful; see the notes after them.", "structure": {"cell": {"a": 6.045, "b": 7.199, "c": 9.582, "beta": 106.13}, "sites": [["Cs", "1a", 0, 0, 0], ["Rb", "2n", 0.3464, 0.5, 0.6812], ["Tc", "1c", 0, 0, 0.5], ["Br", "2m", 0.3484, 0, 0.7193], ["Br", "2n", 0.2455, 0.5, 0.0033], ["Br", "4o", 0.1683, 0.2454, 0.3721]], "relaxed_in": "r²SCAN+rVV10", "starting_structure": "a calculated one from the Alexandria database"}, "values": {"sites": {"Cs": {"Vzz_1e21_V_per_m2": 4.59, "asymmetry": 0.09, "isotope": "133Cs", "quadrupole_coupling_size_MHz": 0.381, "highest_NQR_line_MHz": 0.082}, "Rb": {"Vzz_1e21_V_per_m2": -2.61, "asymmetry": 0.21, "isotope": "87Rb", "quadrupole_coupling_size_MHz": 8.44, "highest_NQR_line_MHz": 4.25}, "Tc": {"Vzz_1e21_V_per_m2": -0.72, "asymmetry": 0.92, "isotope": "99Tc", "quadrupole_coupling_size_MHz": 2.25, "highest_NQR_line_MHz": 0.348}, "Br1": {"Vzz_1e21_V_per_m2": 34.2, "asymmetry": 0.11, "Vzz_axis": "towards a neighbouring Tc", "isotope": "79Br", "quadrupole_coupling_size_MHz": 255, "highest_NQR_line_MHz": 128}, "Br2": {"Vzz_1e21_V_per_m2": 52.1, "asymmetry": 0.04, "Vzz_axis": "along a (towards a neighbouring Br)", "isotope": "79Br", "quadrupole_coupling_size_MHz": 389, "highest_NQR_line_MHz": 194}, "Br3": {"Vzz_1e21_V_per_m2": 33.2, "asymmetry": 0.07, "Vzz_axis": "towards a neighbouring Tc", "isotope": "79Br", "quadrupole_coupling_size_MHz": 248, "highest_NQR_line_MHz": 124}}}, "ground_state": {"method": "r²SCAN+rVV10", "program": "dft", "energy_above_hull_meV_per_atom": 53, "magnetic_order": "antiferromagnetic", "kind_of_order_is_decided_in_this_method": false}, "notes_on_the_results": {"notes": ["By Löwdin's projections, Br1's p orbital along the axis of Vzz holds 1.60 electrons, and the two across it 1.90 each on average; Br2's p orbital along the axis of Vzz holds 1.48 electrons, and the two across it 1.93 each on average; Br3's p orbital along the axis of Vzz holds 1.62 electrons, and the two across it 1.90 each on average. These counts move charge from anions to cations, so they compare only between sites with like neighbours, and to about 0.03 electron. In our tests such counts followed large changes of a gradient, but not always those of about 10%.", "Where the asymmetry is near 1, Vzz's sign and axis say little.", "The remaining notes are on the crystal's structure and ground state.", "The magnetic order is undecided, since the orders that were compared may have ended in different structures or states."]}, "run_times": {"this_property": ["r²SCAN+rVV10 single point with electric field gradients (24 atoms, 48 k-points, spin-polarised): 30 s on 16 vCPUs (AMD EPYC).", "r²SCAN+rVV10 single point (24 atoms, 48 k-points, spin-polarised): 29 s on 16 vCPUs (AMD EPYC).", "Together these used 16 vCPU-minutes."]}}